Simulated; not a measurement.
{"property": "capture of carriers at a defect's level", "host": "α-quartz SiO₂", "formula": "SiO2", "space_group": "P3_221", "defect": "an interstitial Pt", "symbol": "Pt_i", "level": "(+1/0)", "series": ["Capture at the levels of Pt_i in α-quartz SiO₂", "Capture at the (+1/0) level of Pt_i in α-quartz SiO₂, alone and with a neighbouring defect", "Capture at the (+1/0) level of interstitials in α-quartz SiO₂", "Capture at the (+1/0) level of interstitial Pt, in several hosts"], "method": "Every value is calculated by DFT, and not measured, in our plane-wave PAW DFT code. Each is under its method's name: the screened hybrid HSE06; DD-r²SCAN, which is r²SCAN with a share of 1/ε∞ = 0.417 of unscreened exact exchange; the middle-range hybrid HISS; or plain r²SCAN, whose gap is too narrow. The cell has 144 sites, on r²SCAN's lattice, with one mean-value k-point and smooth cutoffs centred on 510 eV (HSE06 and HISS) and 570 eV (DD-r²SCAN and r²SCAN). Each charge's start came from a search of many sites, shapes and spins in r²SCAN and HSE06. HSE06 relaxed those starts. To find two states that a downhill path joins, one charge's structure is then given the other charge and relaxed. Each method relaxed both states at those spins, and followed each along the line through the minima, with closed shells kept unpolarised. Lower electronic states were searched for at both minima's structures, and not at the other points. The points take a looser SCF tolerance than the default, which moved a test's energy by under 0.2 meV. Where the carrier leaves its orbital on the defect, the difference of the two curves is extended as a straight line. Levels have Kumagai and Oba's correction (Phys. Rev. B 89, 195205), and count from that method's own band edges. The ions beyond the cell are added, as a second vibration that a point charge displaces, to the relaxation energies, Huang–Rhys factors, light, barriers and cross-sections. Cross-sections follow Alkauskas, Yan and Van de Walle (Phys. Rev. B 90, 075202), on each method's anharmonic curves. All take HSE06's electron–phonon coupling with the bands within 26 meV of the edge, uncorrected for the cell's charge, and a point charge's Sommerfeld factor at HSE06's harmonic mean mass. That analysis is by our own code. There is no spin–orbit coupling, dispersion term, vibrational entropy or narrowing of the gap by vibrations.", "lab_check": {"result": "This kind missed most of the marks that were set before it was compared with measurements. Only its levels passed. The figures are HSE06's, mostly for Si, Ge and GaN, and no gate oxide or silicon nitride was checked.", "levels": "Passed in HSE06 and DD-r²SCAN, and missed in the other two. 55 of 57 were found, and missed by 0.13 eV on average (10% of the gap), and by up to 0.67. DD-r²SCAN's missed by 0.13, HISS's by 0.18 and r²SCAN's by 0.28. Differences within a host missed by 0.14 eV, which is 90% of their mean size, though those over 0.2 eV had the right sign in 93% of pairs. The only three in oxides (Ga₂O₃ and ZnO) were all about 0.4 eV too shallow (34 to 71% of their depth). HSE06's gaps of GaN and AlN are 8% too narrow, and the other hybrids' 5 to 16% too wide. Oxides' gaps may be further off.", "relaxation_energies": "Missed. 20 were too large by 0.17 eV on average (53% of the measured mean), as an offset and not a factor, and the other hybrids' were larger still. In GaN about 0.07 eV of that comes from how the measured ones are defined. Changes within a host were good to 28%, and those over 0.1 eV had the right sign in 96% of pairs. Ten phonon energies were 37% too low, largely as they leave out the ions beyond the cell.", "light": "Missed. All 16 energies were too low, by 0.45 eV on average (17%; DD-r²SCAN's missed by 12% and HISS's by 11%) and by up to 1.3 in ZnO, though changes over 0.2 eV within a host all had the right sign. Ten widths in GaN were within 11% on average, but their order was unreliable.", "cross_sections": "Missed badly. 30 of 44 got a value. The 16 that release under three times their relaxation energy were off by a median factor of 10, and by up to 10⁵. The other 14 were off by a median factor of about 6,000, and by up to 10¹⁰ or more, nearly all too low, as were all 7 at attractive centres.", "barriers": "Missed. The cross-sections' own had a value for only 11, which missed by 0.02 eV on average, or as much as their size. Of the 16 classical barriers on the curves, 8 were under 0.1 eV, and the rest were 0.12 to 2.3 eV. So a high barrier or a small cross-section here doesn't show that the real capture is slow."}, "known_error": "A random sample, of 69 levels of 25 defects, was repeated in HSE06 in a cell about twice as large, at one k-point. In gaps over 2 eV the levels moved by 0.3% of the gap on average, the relaxation energies by 1.5% of their mean and the barriers by 5% of theirs. In narrower gaps those were 1.3%, 7% and 27%, the last mostly in a few cases. Cross-sections typically moved under twofold, but at worst by over 10⁵ (in Ge). By the later, fuller set of those repeats, about one in nine distances between the minima, and one in seven Huang–Rhys factors, moved by 10% or more. Searching 26 crossings in all coordinates changed their barriers by about 20% of their mean, and lowered 5 by over 0.1 eV. In a small cell, VASP's HSE06 repeated 172 sums of the two relaxation energies to 0.3% of their mean in the wider gaps, and to 0.5% in the narrower. In one more it ended in another electronic state, and was 55% higher. A barrier that rests on an extended curve is rough. Searching 47 defects again, with three times the random moves, found a state that was over 0.1 eV lower at 5 of their 154 stable charges (3%), all in oxides.", "definitions": "Q is the mass-weighted distance along the straight line from the higher charge's minimum (x = 0) to the lower's (x = 1). A charge's relaxation energy is its energy at the other's structure above its own minimum. Its phonon energy is from the cell's curvature along Q about that minimum, and its Huang–Rhys factor counts the phonons in its relaxation. A barrier on the curves is the least classical energy at which the two states meet, with the carrier at its band's edge. Tunnelling or a crossing off the line can make a real activation energy far lower, and a repulsive centre's field adds to it. Marcus's is (released − λ)²/4λ, for the mean relaxation energy λ, where the two are within twofold. A capture is inverted if it releases more than the final charge's relaxation energy. Light's energies are vertical ones, between the level and that band's edge. They're given where they lie in the gap and both charges keep the carrier on the defect, and don't show that it glows. A width is at half height, for a Gaussian. It takes one vibration along the line for all those in the cell, and so is narrower than they would give wherever soft and stiff ones both take part. A cross-section is for direct capture by many phonons alone, into one final structure, and is the coefficient over √(3kT/m), with the density-of-states mass. It leaves out capture through excited or hydrogen-like states, other vibrations, Auger capture and light, so a real one can be far larger. The carrier is taken to be in its band, though many oxides trap holes by themselves. A host's atom between the sites, with an empty site beside it, has sometimes just swung aside by about 1 Å, with its bonds whole. A small v is a vacancy.", "notes_with_values_in_HSE06_unless_they_name_another_method": ["Some of these results are doubtful; see the notes after them."], "band_gap_eV": {"HSE06": 7.82, "DD-r²SCAN": 10.58, "HISS": 8.97, "r²SCAN": 6.61}, "level_above_valence_band_eV": {"HSE06": 3.61, "DD-r²SCAN": 5.62, "HISS": 4.59, "r²SCAN": 2.61}, "distance_between_the_minima_u½Å": {"HSE06": 8.45, "DD-r²SCAN": 9.24, "HISS": 8.77, "r²SCAN": 8.69}, "longest_move_of_an_atom_Å": {"HSE06": 0.41, "DD-r²SCAN": 0.44, "HISS": 0.41, "r²SCAN": 0.43}, "part_of_each_relaxation_energy_from_ions_beyond_the_cell_eV": 0.33, "states": [{"charge": 1, "net_spin_μB": 1, "structure_in_HSE06": "One Pt lies between the sites, with 4 O at 2.05 to 2.65 Å.", "relaxation_energy_eV": {"HSE06": 1.75, "DD-r²SCAN": 1.99, "HISS": 1.94, "r²SCAN": 1.61}, "phonon_energy_meV": {"HSE06": 16, "DD-r²SCAN": 17, "HISS": 17, "r²SCAN": 16}, "Huang_Rhys_factor": {"HSE06": 89.0, "DD-r²SCAN": 100.0, "HISS": 97.0, "r²SCAN": 82.0}}, {"charge": 0, "net_spin_μB": 0, "relaxation_energy_eV": {"HSE06": 1.54, "DD-r²SCAN": 1.61, "HISS": 1.54, "r²SCAN": 1.64}, "phonon_energy_meV": {"HSE06": 18, "DD-r²SCAN": 17, "HISS": 17, "r²SCAN": 18}, "Huang_Rhys_factor": {"HSE06": 71.0, "DD-r²SCAN": 78.0, "HISS": 72.0, "r²SCAN": 76.0}}], "electron_capture": {"reaction": "Pt_i(+1) + e⁻ → Pt_i(0)", "centre": "attractive", "energy_released_eV": {"HSE06": 4.21, "DD-r²SCAN": 4.96, "HISS": 4.38, "r²SCAN": 4.0}, "barrier_on_the_curves_eV": {"HSE06": "over 2.5", "DD-r²SCAN": "over 2.5", "HISS": "over 2.5"}, "Marcus's_barrier_eV": {"HSE06": 1.01, "DD-r²SCAN": 1.4, "HISS": 1.0, "r²SCAN": 0.87}, "emitted_light_eV": {"HSE06": 2.67, "DD-r²SCAN": 3.36, "HISS": 2.84, "r²SCAN": 2.36}, "its_width_at_0_K_eV": {"HSE06": 0.52, "DD-r²SCAN": 0.53, "HISS": 0.53, "r²SCAN": 0.53}, "absorbed_light_that_frees_the_carrier_eV": {"HSE06": 5.96, "DD-r²SCAN": 6.95, "HISS": 6.32, "r²SCAN": 5.61}, "doubts_on_the_cross_section": "The coupling along the line is very weak, as it is where symmetry forbids it, so other vibrations, or a band just past the edge, may carry the capture. An attractive centre often captures much faster through its hydrogen-like states.", "direct_multiphonon_cross_section_at_300_K_cm²": {"HSE06": "under 1e-24", "DD-r²SCAN": "under 1e-24", "HISS": "under 1e-24", "r²SCAN": "under 1e-24"}, "in_HSE06": {"coupling_eV_per_u½Å": 0.0006, "coupling_taken_at": "Pt_i(0)", "Sommerfeld_factor_at_300_K": 25.0}}, "hole_capture": {"reaction": "Pt_i(0) + h⁺ → Pt_i(+1)", "centre": "neutral", "energy_released_eV": {"HSE06": 3.61, "DD-r²SCAN": 5.62, "HISS": 4.59, "r²SCAN": 2.61}, "barrier_on_the_curves_eV": {"DD-r²SCAN": "over 2.5"}, "Marcus's_barrier_eV": {"HSE06": 0.59, "DD-r²SCAN": 2.03, "HISS": 1.17, "r²SCAN": 0.15}, "emitted_light_eV": {"HSE06": 1.86, "DD-r²SCAN": 3.63, "HISS": 2.65, "r²SCAN": 1.0}, "its_width_at_0_K_eV": {"HSE06": 0.54, "DD-r²SCAN": 0.55, "HISS": 0.55, "r²SCAN": 0.53}, "absorbed_light_that_frees_the_carrier_eV": {"HSE06": 5.15, "DD-r²SCAN": 7.22, "HISS": 6.13, "r²SCAN": 4.25}, "doubts_on_the_cross_section": "With the coupling at Pt_i(0) instead, HSE06 gives 1.4e-23 cm².", "direct_multiphonon_cross_section_at_300_K_cm²": {"HSE06": 5.2e-22, "DD-r²SCAN": "under 1e-24", "HISS": "under 1e-24", "r²SCAN": 9.8e-18}, "in_HSE06": {"coupling_eV_per_u½Å": 0.003, "coupling_taken_at": "Pt_i(+1)", "Sommerfeld_factor_at_300_K": 1.0, "coefficient_at_300_K_cm³_per_s": 3e-15, "cross_section_cm²": {"150 K": 2e-22, "450 K": 1.6e-21}, "its_activation_energy_near_300_K_eV": 0.06}}, "agreement_between_methods": {"the_level_lies": {"in the gap's lower half": "HSE06 and r²SCAN", "in the gap's upper half": "DD-r²SCAN and HISS"}, "the_lower_barrier_on_the_curves_is": {"the hole's": "HSE06, HISS and r²SCAN", "neither, within 0.05 eV or both too high": "DD-r²SCAN"}, "the_electron's_capture_is": {"inverted": "HSE06, DD-r²SCAN, HISS and r²SCAN"}, "the_hole's_capture_is": {"inverted": "HSE06, DD-r²SCAN, HISS and r²SCAN"}, "range_of_λ_among_the_hybrids_as_percent_of_its_mean": 9}, "atoms_in_HSE06": {"orbital_that_takes_the_carrier": "By Löwdin's projections at x = 0.5 and one k-point, which can make like atoms differ, it has 78% on Pt1 (mostly d), and 0% on the half of the atoms that is furthest from the defect.", "bonds_and_near_distances_that_change_most_Å_from_+1_to_0": ["Si2–Pt1 2.916 → 2.313", "Si2–O1 1.677 → 1.788", "O1–Pt1 2.052 → 1.990", "Si2–O5 1.586 → 1.633", "Si1–O1 1.679 → 1.635", "Si3–O4 1.626 → 1.588"], "columns": "atom | place at x = 0, in Å from the defect's middle | move to x = 1, in Å | moments at x = 0 and 1, in μB | Bader charges likewise", "nearest_atoms": ["Pt1 | 0.00 0.00 0.00 | 0.34 -0.12 0.07 | 0.78 0.00 | 0.55 -0.15", "O1 | 1.83 -0.90 0.20 | 0.21 -0.25 -0.14 | 0.02 0.00 | -1.57 -1.50", "O2 | -1.72 1.08 -0.31 | 0.36 -0.06 0.20 | 0.02 0.00 | -1.57 -1.59", "O3 | -1.58 -0.31 1.96 | -0.17 -0.05 0.19 | 0.06 0.00 | -1.64 -1.68", "O4 | 1.82 1.44 1.52 | 0.14 0.38 -0.04 | 0.01 0.00 | -1.67 -1.67", "Si1 | 1.63 -2.06 -1.00 | -0.01 -0.14 -0.13 | 0.01 0.00 | 3.34 3.33", "Si2 | 2.77 0.32 0.86 | -0.29 0.10 -0.07 | 0.01 0.00 | 3.35 3.26", "Si3 | 1.59 2.59 2.65 | -0.02 0.17 0.05 | 0.00 0.00 | 3.35 3.35", "O5 | 3.67 -0.32 2.00 | -0.33 0.07 0.01 | 0.00 0.00 | -1.67 -1.67"]}, "curves_in_HSE06": {"columns": "x | Q in u½Å | the cell's energy in eV above its own minimum, of Pt_i(+1) | of Pt_i(0). Brackets mark a point that the curve leaves out, as one charge's electrons are changing their state there or before it, and a dash one that wasn't obtained.", "points": ["-0.88 | -7.44 | 2.625 | 5.490", "-0.67 | -5.70 | 1.426 | 3.960", "-0.47 | -3.94 | 0.628 | 2.783", "-0.27 | -2.32 | 0.200 | 1.980", "0.00 | 0.00 | 0.000 | 1.207", "0.25 | 2.11 | 0.125 | 0.752", "0.50 | 4.22 | 0.431 | 0.407", "0.75 | 6.34 | 0.851 | 0.129", "1.00 | 8.45 | 1.414 | 0.000", "1.28 | 10.79 | 2.378 | 0.255", "1.41 | 11.94 | 3.068 | 0.628", "1.59 | 13.40 | 4.237 | 1.435", "1.75 | 14.81 | 5.726 | 2.639"]}, "host_crystal": {"primitive_cell_Å": ["4.9192 0.0000 0.0000", "-2.4596 4.2602 0.0000", "0.0000 0.0000 5.4160"], "supercell_matrix": [[-2, 1, 0], [-2, -3, 0], [2, 1, 2]], "nearest_image_Å": 13, "means_over_directions_in_r²SCAN": {"optical_permittivity": 2.4, "static_permittivity": 4.5, "mean_longitudinal_optical_phonon_meV": 124}, "masses_of_one_band_and_valley_in_HSE06": {"electron": {"density_of_states": 0.49, "harmonic_mean": 0.49}, "hole": {"density_of_states": 4.2, "harmonic_mean": 3.0}}}, "notes_on_the_results": {"notes_with_values_in_HSE06_unless_they_name_another_method": ["In HSE06 and HISS the bound on the electron's barrier holds only on this straight line. Two parabolas with the mean relaxation energy would cross at under half that height, so a bent path may be far lower.", "A level that involves a strongly relaxed state can depend on the cell. "]}, "run_times": ["HSE06 relaxation and search for lower electronic states in our DFT code, 3 runs (145 atoms): 16 to 36 s each on one H200.", "HSE06 in our DFT code: both charges' relaxations, the points of both curves, and the searches for lower electronic states (145 atoms): 150 s on one H200.", "HSE06 relaxation of the perfect supercell, and band edges in the primitive cell, in our DFT code (144 atoms): 15 s on one H200.", "HSE06 electron–phonon couplings with the band edges in our DFT code (145 atoms): 112 s on one H100.", "DD-r²SCAN in our DFT code: both charges' relaxations, the points of both curves, and the searches for lower electronic states (145 atoms): 234 s on one H200.", "DD-r²SCAN relaxation of the perfect supercell, and band edges in the primitive cell, in our DFT code (144 atoms): 16 s on one H200.", "HISS in our DFT code: both charges' relaxations, the points of both curves, and the searches for lower electronic states (145 atoms): 253 s on one H200.", "HISS relaxation of the perfect supercell, and band edges in the primitive cell, in our DFT code (144 atoms): 24 s on one H200.", "r²SCAN in our DFT code: both charges' relaxations, the points of both curves, and the searches for lower electronic states (145 atoms): 459 s on 32 vCPUs (AMD EPYC).", "r²SCAN relaxation of the perfect supercell, and band edges in the primitive cell, in our DFT code (144 atoms): 10 s on 32 vCPUs (AMD EPYC)."]}